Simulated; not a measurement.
{"formula": "Zn2V2O7", "space_group": "C2/m", "property": "core-level shift in X-ray photoemission", "of": {"line": "O 1s", "reference": "IrO₂, in space group 136"}, "method": {"name": "r²SCAN without spin–orbit coupling, with a core electron taken out of one atom in a supercell of 55 atoms, and the valence electrons relaxed (ΔSCF). Our own script subtracts the reference crystal's result", "program": "VASP 6.6.1, with our DFT code and pydefect 0.10.1 for a charged supercell's images", "known_error": "In our tests on 16 lines of oxides with a gap, 11 shifts were 0.4 to 1.5 eV above the measured ones, by 1.1 on average, and the others, which were Ti's and those of the narrow-gap Bi₂O₂Se, were up to 0.8 below them."}, "notes": ["The hole leaves the supercell charged. The screening part includes a correction of +0.49 eV for its periodic images, with the electrons' permittivity of 4.7 to 5.1 that our DFT code gives in r²SCAN.", "Counted from the valence band's top, as the known error's measurements of such crystals are too, a shift tells as much of that top as of the atom's charge. Counted from the Fermi level, as most spectra are, the line would lie higher by up to that top's real distance from the conduction band. The top is r²SCAN's, whose error differs between kinds of state, so a small shift between two crystals with unlike tops may be the functional's.", "The sites of O are numbered as the structure lists them, and a value without a site is the mean over its atoms.", "A positive shift is a higher binding energy than the reference's. The initial-state part is from the level's depth in the ground state, and the screening part is positive where the hole is screened less well than in the reference. Satellites, vibrations and surfaces are left out.", "The level's depth is from the crystal's own cell, and the screening part from two runs of the supercell with the same settings, with the hole and without. There the hole's atom is a species of its own, and the others may have softer PAW files.", "The reference was calculated at its measured structure.", "The remaining notes are on the crystal's structure and ground state.", "In our tests on thirteen oxides of pentavalent V, the gap in r²SCAN was from 13% narrower than the measured one to 30% wider, and more often wider."], "values": {"binding_energy_from_the_valence_band_top_eV": 528.24, "binding_energy_shift_eV": -1.76, "initial_state_part_eV": -2.84, "screening_part_eV": 1.08, "binding_energy_from_the_valence_band_top_by_site_eV": {"O1": 528.64, "O2": 528.24, "O3": 528.14}, "binding_energy_shift_by_site_eV": {"O1": -1.36, "O2": -1.76, "O3": -1.86}, "initial_state_part_by_site_eV": {"O1": -2.43, "O2": -2.89, "O3": -2.92}, "screening_part_by_site_eV": {"O1": 1.07, "O2": 1.12, "O3": 1.06}, "counted_from": "the valence band's top", "reference_counted_from": "the Fermi level"}, "structure": {"cell": {"a": 6.577, "b": 8.435, "c": 4.98, "beta": 105.4}, "sites": [["Zn", "4g", 0, 0.3146, 0], ["V", "4i", 0.2352, 0, 0.4004], ["O", "2c", 0, 0, 0.5], ["O", "4i", 0.4223, 0, 0.7234], ["O", "8j", 0.2223, 0.1672, 0.2091]], "relaxed_in": "r²SCAN", "starting_structure": "a calculated one from the Materials Project"}, "ground_state": {"method": "r²SCAN", "program": "our DFT code", "energy_above_hull_meV_per_atom": 23, "magnetic_order": "none"}, "notes_on_the_results": {"notes": ["The remaining notes are on the crystal's structure and ground state.", "The crystal lies 23 meV per atom above another structure of this formula, one from the Materials Project in space group C2/c."]}, "run_times": {"this_property": ["Our DFT code, r²SCAN DFPT permittivity and Born charges with their ground state (11 atoms, 144 k-points, 288-point k-mesh for the field's response in a reduced basis): 3.3 min on 16 vCPUs (AMD EPYC).", "pydefect, image-charge correction: 2 s on 4 vCPUs (AMD EPYC).", "Its runs, timed or not, include those on its reference."]}}